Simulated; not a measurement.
{"formula": "NaB6C6N12H30I", "space_group": "R-3", "property": "band gap under pressure", "method": {"name": "r²SCAN+rVV10, from cells of slightly less and more volume with the shape and atoms relaxed, at 0 K", "program": "dft", "known_error": "In our tests of r²SCAN on nine mostly stiff crystals without moments, the gap's dE/d ln V was on average 1.0 eV from the measured one and its dE/dP 7 meV per GPa, though a soft crystal's error per GPa can be many times that."}, "notes": ["Its molecules, chains or layers are only weakly bound to one another, so the modulus, and any slope per GPa, is rough.", "The slopes leave out spin–orbit coupling, which can change them.", "The remaining notes are on the crystal's structure and ground state.", "In a crystal of molecules, the gap in r²SCAN+rVV10 was typically 35 to 45% narrower than by G₀W₀ in our tests.", "With spin–orbit coupling a gap in r²SCAN+rVV10 is usually too narrow, so it needn't be nearer the real one than the gap without."], "caution": "Some of these results are doubtful; see the notes after them.", "values": {"gap_slope_with_pressure_meV_per_GPa": 24.2, "gap_slope_with_log_volume_eV": -0.38, "least_direct_gap_slope_with_log_volume_eV": -0.38, "hydrostatic_bulk_modulus_GPa": 15.8}, "structure": {"cell": {"a": 10.873, "c": 16.322}, "sites": [["Na", "3a", 0, 0, 0], ["B", "18f", 0.0613, 0.2524, 0.2431], ["C", "18f", -0.002, 0.1963, 0.1555], ["N", "18f", 0.0097, 0.2993, 0.6024], ["N", "18f", 0.0436, 0.8486, 0.9094], ["H", "18f", -0.0054, 0.8438, 0.7081], ["H", "18f", 0.0076, 0.2686, 0.6617], ["H", "18f", 0.0136, 0.7514, 0.0679], ["H", "18f", 0.0411, 0.2414, 0.5675], ["H", "18f", 0.0348, 0.5565, 0.9055], ["I", "3b", 0, 0, 0.5]], "relaxed_in": "r²SCAN+rVV10", "starting_structure": "a measured one from the Crystallography Open Database"}, "ground_state": {"method": "r²SCAN+rVV10", "program": "dft", "energy_above_hull_meV_per_atom": 295, "band_gap_eV": 4.48, "band_gap_with_spin_orbit_eV": 4.3, "magnetic_order": "none"}, "notes_on_the_results": {"notes": ["With 2% less and more volume (steps of 0.02 in ln V), and the shape and atoms relaxed, the pressure changes by +0.34 and −0.30 GPa, which is a bulk modulus of 15.8 GPa. Each 1% of volume changes a by 0.43% and c by 0.13%.", "The r²SCAN+rVV10 gap changes by +7 meV when squeezed and by −9 meV when stretched, so dE/d ln V is −0.38 eV and dE/dP is 24.2 meV per GPa.", "The gap stays direct, so the least direct gap has nearly the same slope.", "A slope of under 1 eV in the volume is within the method's error, so even its sign is unsure.", "The remaining notes are on the crystal's structure and ground state.", "Its volume ends 7% smaller than in the measured structure from which it began. The calculation leaves out thermal and zero-point expansion."]}, "run_times": {"this_property": ["r²SCAN+rVV10 relaxation in a fixed cell, 5 runs (56 atoms, 81 k-points): from 17 s (2 steps) to 29 s (6 steps) on 16 vCPUs, summing to 1.9 min.", "r²SCAN+rVV10 single point with band energies, 3 runs (56 atoms, 3×3×3 k-mesh, bands at 31 k-points): 13 to 19 s each on 16 vCPUs (Intel Xeon), summing to 46 s.", "Together these used 42 vCPU-minutes."]}}